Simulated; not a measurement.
{"formula": "Ni4Pd2Pt3", "space_group": "C2/m", "property": "plasma frequency and Fermi velocity", "method": {"name": "r²SCAN", "program": "The DFT code and BoltzTraP2 26.3.1", "known_error": "In our tests on 28 metals, its plasma frequencies missed the measured ones by 13% in the median and were mostly too high, most of all in the magnets Fe and FeSn, at 1.7 and 2.6 times the measured."}, "notes": ["BoltzTraP2 interpolated the bands from 3630 irreducible k-points. The sums over the Fermi surface are at 300 K, without spin–orbit coupling. The plasma frequency is Drude's, unscreened. All electrons are taken to have one mean free path λ, which isn't calculated. Correlations that make electrons heavier are left out.", "These are the figures of the magnetic order that is given, and can change much with that order.", "The remaining notes are on the crystal's structure and ground state.", "r²SCAN can give a metal moments that are too large, or that the real one lacks, and can choose the wrong order."], "structure": {"cell": {"a": 11.199, "b": 3.747, "c": 6.027, "beta": 107.87}, "sites": [["Ni", "4i", 0.1105, 0, 0.6742], ["Ni", "4i", 0.3298, 0, 0.9948], ["Pd", "4i", 0.2294, 0, 0.3234], ["Pt", "2a", 0, 0, 0], ["Pt", "4i", 0.4497, 0, 0.6699]], "relaxed_in": "r²SCAN", "starting_structure": "a calculated one from the Alexandria database"}, "values": {"plasma_frequency_eV": 4.77, "rms_fermi_velocity_1e5_m_per_s": 3.19, "resistivity_times_mean_free_path_1e-16_ohm_m2": 9.09, "lowest_plasma_frequency_eV": 4.46, "highest_plasma_frequency_eV": 4.97, "resistivity_times_mean_free_path_along_best_axis_1e-16_ohm_m2": 8.76, "resistivity_times_mean_free_path_along_worst_axis_1e-16_ohm_m2": 9.76, "spin_polarisation_of_current_percent": 31}, "ground_state": {"method": "r²SCAN", "program": "dft", "energy_above_hull_meV_per_atom": 59, "magnetic_order": "ferromagnetic"}, "notes_on_the_results": {"notes": ["The plasma frequency is 4.97 eV at 9° from a, 4.85 along b and 4.46 at 9° from the normal to the ab plane, with a root mean square of 4.77.", "The resistivity times λ is 8.76 × 10⁻¹⁶ Ω m² at 12° from [10−1], 8.82 along b and 9.76 at 22° from [101], with a harmonic mean of 9.09.", "The mean plasma frequency is 3.86 eV for the majority spin and 2.79 eV for the minority spin, which add in squares. In these sums the two spins have 0.19 and 0.95 states per eV and atom, with root-mean-square velocities of 6.37 and 2.04 × 10⁵ m/s. With one relaxation time, the current's spin polarisation is 31%, in favour of the majority spin."]}, "run_times": {"this_property": ["r²SCAN single point with band energies, 19 runs (9 atoms, 784 k-points, spin-polarised): from 36 s (bands at 234 k-points) to 68 s (bands at 404 k-points) on 16 vCPUs (AMD EPYC), summing to 16 min.", "BoltzTraP2, band interpolation and Boltzmann transport, 3 runs (9 atoms, 17 bands): from 13 s (195 irreducible k-points) to 40 s (1,411 irreducible k-points) on 4 vCPUs (AMD EPYC), summing to 70 s.", "BoltzTraP2, band interpolation and Boltzmann transport (9 atoms, 17 bands, 3,630 irreducible k-points): 43 s on 32 vCPUs (AMD EPYC).", "Together these used 4.7 vCPU-hours."]}}